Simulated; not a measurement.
{"formula": "Ba2B10O17", "space_group": "P-1", "property": "Bader charges", "method": {"name": "r²SCAN, with Bader's analysis of the density", "program": "our DFT code", "known_error": "In our tests on over 100 crystals, our DFT code's and VASP's mean charges of an element differed by 0.01 e in the median, and by about 0.3 e at most, in perchlorates, where our DFT code's match a calculation with all the electrons."}, "notes": ["A Bader charge is not an oxidation state: in a salt it's usually smaller, and in an alloy it also counts how the atoms share the space.", "Our own script averages the atoms' charges, and gives any maximum of the density on a bond between two like atoms of a non-metal or metalloid to those atoms.", "The remaining notes are on the crystal's structure and ground state.", "The gap in r²SCAN is typically 20 to 30% too narrow, by our tests."], "values": {"mean_charges_e": {"Ba": 1.71, "B": 2.44, "O": -1.64}, "mean_basin_volumes_Å3": {"Ba": 24.5, "B": 1.4, "O": 14.7}}, "structure": {"cell": {"a": 6.733, "b": 9.926, "c": 10.116, "alpha": 76.09, "beta": 82.74, "gamma": 72.87}, "sites": [["Ba", "2i", 0.2279, 0.4776, 0.2096], ["Ba", "2i", 0.2477, 0.022, 0.278], ["B", "2i", 0.0143, 0.7686, 0.4741], ["B", "2i", 0.1356, 0.2497, 0.9799], ["B", "2i", 0.2164, 0.707, 0.8839], ["B", "2i", 0.2365, 0.5045, 0.5308], ["B", "2i", 0.2469, 0.1071, 0.6979], ["B", "2i", 0.2728, 0.7992, 0.6299], ["B", "2i", 0.2698, 0.9905, 0.9532], ["B", "2i", 0.3008, 0.3894, 0.7828], ["B", "2i", 0.3577, 0.2436, 0.4765], ["B", "2i", 0.4961, 0.271, 0.9892], ["O", "2i", 0.0508, 0.1337, 0.6603], ["O", "2i", 0.0707, 0.6655, 0.9774], ["O", "2i", 0.1211, 0.6242, 0.4482], ["O", "2i", 0.1343, 0.0976, 0.0087], ["O", "2i", 0.1603, 0.3118, 0.8327], ["O", "2i", 0.1565, 0.7768, 0.7538], ["O", "2i", 0.1675, 0.8293, 0.5153], ["O", "2i", 0.1667, 0.2312, 0.4301], ["O", "2i", 0.2491, 0.498, 0.6674], ["O", "2i", 0.2948, 0.2629, 0.0552], ["O", "2i", 0.3216, 0.0087, 0.8155], ["O", "2i", 0.3462, 0.3952, 0.4693], ["O", "2i", 0.3643, 0.866, 0.0396], ["O", "2i", 0.3975, 0.1577, 0.6145], ["O", "2i", 0.4157, 0.6703, 0.9194], ["O", "2i", 0.4689, 0.374, 0.8519], ["O", "2i", 0.4742, 0.8022, 0.6257]], "relaxed_in": "r²SCAN", "starting_structure": "a calculated one from the Alexandria database"}, "ground_state": {"method": "r²SCAN", "program": "our DFT code", "energy_above_hull_meV_per_atom": 0, "magnetic_order": "none"}, "run_times": {"this_property": ["Our DFT code, r²SCAN single point with Bader charges (58 atoms, 72 k-points): 75 s on 16 vCPUs (AMD EPYC)."]}}